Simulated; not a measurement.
{"formula": "PbPdF4", "space_group": "I4/mcm", "property": "spin–orbit splittings at the band edges", "method": {"name": "r²SCAN with spin–orbit coupling", "program": "dft", "known_error": "In our tests on 11 semiconductors with no atom heavier than tellurium, r²SCAN's split-off energies were typically 5% under the measured ones (in Carrier and Wei, arXiv:cond-mat/0403409), while its gaps are usually too narrow, and its spin splittings have had only one test against measurement (Sakano et al., arXiv:1205.3005)."}, "notes": ["The bands, and so the gap, were made self-consistent with spin–orbit coupling, with no atom moved.", "The crystal has an inversion, which with time reversal keeps every level twofold, so no band's spins are split.", "Coordinates of k are in the reciprocal axes of the conventional cell.", "The remaining notes are on the crystal's structure and ground state.", "Without spin–orbit coupling, the gap in r²SCAN of a compound of Pb, Bi or Po can be far wider than the real one, as it is in PbTe and Bi₂Te₃.", "With spin–orbit coupling a gap in r²SCAN is usually too narrow, so it needn't be nearer the real one than the gap without."], "values": {"r²SCAN_gap_without_the_coupling_eV": 1.42, "r²SCAN_gap_with_the_coupling_eV": 1.26, "valence_top_at": "zone-boundary point k = (0, 0, 1)", "conduction_bottom_at": "Γ", "valence_spin_splitting_meV": 0, "valence_spin_splitting_coefficient_α_eV_Å": 0, "conduction_spin_splitting_meV": 0, "conduction_spin_splitting_coefficient_α_eV_Å": 0}, "structure": {"cell": {"a": 5.897, "c": 10.783}, "sites": [["Pb", "4a", 0, 0, 0.25], ["Pd", "4d", 0, 0.5, 0], ["F", "16l", 0.1686, 0.6686, 0.1301]], "relaxed_in": "r²SCAN", "starting_structure": "a calculated one from the Materials Project"}, "ground_state": {"method": "r²SCAN", "program": "dft", "energy_above_hull_meV_per_atom": 0, "magnetic_order": "none"}, "notes_on_the_results": {"notes": ["Without the coupling, the valence edge at the zone-boundary point k = (0, 0, 1) has three levels within 103 meV. With it, the second pair of levels there lies 100 meV lower than the first, and the third 124 meV lower. The closest fit to one threefold level has a split-off energy of 58 meV. That doesn't count as a value, since the fit misses one of the levels by 7.9 meV.", "Without the coupling, the conduction edge isn't a threefold level that lies clear of the other bands, so it gets no split-off energy."]}, "run_times": {"this_property": ["r²SCAN+SOC single point with band energies (12 atoms, 75 k-points, with a search for the band edges over many further k-points): 12 s on 16 vCPUs (AMD EPYC)."]}}